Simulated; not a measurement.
{"formula": "K3AlSe3", "space_group": "P2_1/c", "property": "refractive index and optical absorption", "method": {"name": "r²SCAN+rVV10 by independent particles, moved to HSE06's gap, without excitons, local fields, phonons or spin–orbit coupling", "program": "dft", "known_error": "In our tests on 54 crystals with direct gaps over 1.2 eV, it missed the refractive index measured below the gap by 3% on average, while Abbe numbers were about a quarter too high, and absorption near the edge was often only half the measured."}, "notes": ["The onsets share the error of HSE06's gap. In our tests on 150 semiconductors to which it gave 1 to 4 eV, HSE06 missed the measured gap by 0.3 eV on average, and was up to about 1 eV too narrow in ionic ones.", "The remaining notes are on the crystal's structure and ground state.", "The gap in r²SCAN+rVV10 is typically 20 to 30% too narrow, by our tests."], "structure": {"cell": {"a": 7.998, "b": 12.788, "c": 10.427, "beta": 127.48}, "sites": [["K", "4e", 0.1192, 0.1265, 0.4771], ["K", "4e", 0.1528, 0.0868, 0.8909], ["K", "4e", 0.372, 0.6855, 0.5794], ["Al", "4e", 0.4351, 0.06, 0.3385], ["Se", "4e", 0.1432, 0.1749, 0.1862], ["Se", "4e", 0.3478, 0.6128, 0.8767], ["Se", "4e", 0.3727, 0.5515, 0.2646]], "relaxed_in": "r²SCAN+rVV10", "starting_structure": "a calculated one from the Materials Project"}, "values": {"refractive_index_at_long_wavelengths": 1.97, "electronic_permittivity": 3.89, "refractive_index_at_589_nm": 2.05, "refractive_index_at_589_nm_by_polarisation": {"at 52° from a": 2.04, "along b": 2.04, "at 14° from c": 2.07}, "birefringence_at_long_wavelengths": 0.025, "birefringence_at_589_nm": 0.03, "abbe_number": 18, "onset_of_direct_absorption_at_1_per_μm_eV": 3.88, "onset_above_band_gap_eV": 0.36, "onset_of_direct_absorption_at_10_per_μm_eV": 4.6, "direct_absorption_at_589_nm_per_μm": 0, "efficiency_of_an_ideal_solar_cell_0.5_μm_thick_by_direct_absorption_percent": 0.2}, "ground_state": {"method": "r²SCAN+rVV10", "program": "dft", "energy_above_hull_meV_per_atom": 0, "magnetic_order": "none"}, "notes_on_the_results": {"notes": ["Every transition is moved up by 0.45 eV, which makes the least direct gap 3.68 eV, as in HSE06. The band gap in HSE06 is 3.52 eV, and without phonons nothing is absorbed between the two.", "The transition across r²SCAN+rVV10's least direct gap, at Γ, is weak: its Kane energy 2|p|²/m is 0.36 eV, as a mean over polarisations. The first transition at that point whose mean Kane energy is 1 eV or more lies 0.20 eV higher.", "Some polarisation reaches 1 per μm at 3.86 eV, and at 3.99 eV all of them do, a spread of 0.12 eV. The first polarisation lies along b and the last nearly perpendicular to the bc plane, 90° apart.", "Up to 11 eV, the mean ε₂, smoothed by 0.1 eV, has a peak of 7.1 at 7.2 eV."]}, "run_times": {"this_property": ["HSE06 single point with band energies (28 atoms, 8 k-points, bands at 5 k-points): 34 s on 32 vCPUs (AMD EPYC).", "r²SCAN+rVV10 single point with independent-particle optics (28 atoms, 24 k-points, 304 bands, k·p interpolation between the k-points): 68 s on 16 vCPUs (AMD EPYC).", "r²SCAN+rVV10 single point with independent-particle optics (28 atoms, 24 k-points, 1 k-point for the optics, 62 empty bands): 31 s on 16 vCPUs (AMD EPYC).", "Together these used 45 vCPU-minutes."]}}